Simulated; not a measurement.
{"formula": "BaAg2Au4", "space_group": "I4/mmm", "property": "electric field gradients and quadrupole couplings", "method": {"name": "r²SCAN", "program": "dft", "known_error": "These runs use's own PAW data, which differ from the ground state's."}, "notes": ["The gradients are for atoms at rest. Vzz is the tensor's principal value of largest size. A coupling is the size of eQVzz/h, for the isotope's tabulated quadrupole moment Q (Stone, IAEA, INDC(NDS)-0833, 2021).", "Spin–orbit coupling is left out, which can move the gradients at and beside Au. In our tests it moved some heavy elements' by next to nothing, and Bi's in Bi₂Se₃ by over half."], "caution": "Some of these results are doubtful; see the notes after them.", "structure": {"cell": {"a": 7.351, "c": 5.502}, "sites": [["Ba", "2a", 0, 0, 0], ["Ag", "4d", 0, 0.5, 0.25], ["Au", "8h", 0.3059, 0.3059, 0]], "relaxed_in": "r²SCAN", "starting_structure": "a calculated one from the Alexandria database"}, "values": {"sites": {"Ba": {"Vzz_1e21_V_per_m2": -0.63, "asymmetry": 0.0, "isotope": "137Ba", "quadrupole_coupling_size_MHz": 3.58, "highest_NQR_line_MHz": 1.79}, "Ag": {"Vzz_1e21_V_per_m2": null}, "Au": {"Vzz_1e21_V_per_m2": -16.3, "asymmetry": 0.72, "Vzz_axis": "at right angles to c", "isotope": "197Au", "quadrupole_coupling_size_MHz": 216, "highest_NQR_line_MHz": 117}}}, "ground_state": {"method": "r²SCAN", "program": "dft", "energy_above_hull_meV_per_atom": 34, "magnetic_order": "none"}, "notes_on_the_results": {"notes": ["In 10²¹ V/m², Vzz comes out as −0.63 (asymmetry 0.00) at Ag. That isn't given as a value, since it changes much with the k-points.", "By Löwdin's projections in the DFT code, Au's d orbitals hold 9.77 electrons, and dxy + dx²−y² − (dxz + dyz)/2 − dz² is 0.00, with z along the axis of Vzz. These counts move charge from anions to cations, so they compare only between sites with like neighbours, and to about 0.03 electron. A positive imbalance makes Vzz more positive, but uneven p orbitals, which aren't counted, often outweigh it.", "The gradient at Au is less sure than the known error says. Those of linear gold(I) were 11 to 38% too small, and those of square-planar gold(III) up to 1.9 mm/s off, most of all where the measured one is near zero.", "At Ba, a coarser mesh of k-points may change the gradient by up to a quarter, or by 0.04 × 10²¹ V/m² where it is small."]}, "run_times": {"this_property": ["r²SCAN single point with electric field gradients (7 atoms, 2,560 k-points): 47 s on 4 vCPUs (Intel Xeon).", "r²SCAN single point with electric field gradients on a coarser k-mesh as a check (7 atoms, 1,215 k-points): 46 s on 4 vCPUs (Intel Xeon).", "r²SCAN single point (7 atoms, 9×9×9 k-mesh): 32 s on 4 vCPUs (Intel Xeon).", "Together these used 8.3 vCPU-minutes."]}}